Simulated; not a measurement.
{"formula": "NiI2", "space_group": "R-3m", "property": "band gap and magnetic moments under pressure", "method": {"name": "r²SCAN+U+rVV10 (U = 2.4 eV on Ni), from cells of slightly less and more volume with the shape and atoms relaxed, at 0 K", "program": "dft", "known_error": "In our tests of r²SCAN on nine mostly stiff crystals without moments, the gap's dE/d ln V was on average 1.0 eV from the measured one and its dE/dP 7 meV per GPa, though a soft crystal's error per GPa can be many times that, and those tests say nothing of a magnet's slopes."}, "notes": ["Its molecules, chains or layers are only weakly bound to one another, so the modulus, and any slope per GPa, is rough.", "The slopes leave out spin–orbit coupling, which can change them.", "The remaining notes are on the crystal's structure and ground state.", "In our tests on five chlorides and bromides, the gap in r²SCAN with a U was up to 1.5 eV too narrow.", "With spin–orbit coupling a gap in r²SCAN+U+rVV10 is usually too narrow, so it needn't be nearer the real one than the gap without.", "r²SCAN+U+rVV10 can choose the wrong magnetic order, or give one to a crystal that really has none."], "caution": "Some of these results are doubtful; see the notes after them.", "structure": {"cell": {"a": 3.948, "c": 19.913}, "sites": [["Ni", "3a", 0, 0, 0], ["I", "6c", 0, 0, 0.2555]], "relaxed_in": "r²SCAN+U+rVV10 (U = 2.4 eV on Ni)", "starting_structure": "a calculated one from the Materials Project"}, "values": {"gap_slope_with_pressure_meV_per_GPa": -52.7, "gap_slope_with_log_volume_eV": 1.08, "least_direct_gap_slope_with_log_volume_eV": 0.25, "log_moment_slope_with_log_volume": 0.1, "hydrostatic_bulk_modulus_GPa": 20.5}, "measured": ["Measured: bulk modulus 27.7 GPa (300 K, Birch-Murnaghan fit, high-pressure X-ray diffraction).", "Measured: bulk modulus 27.7 GPa.", "Measured: pressure slope of the gap -62 meV/GPa (single crystal, 298 K, charge-transfer gap, linear fit under pressure, near-IR absorption edge)."], "ground_state": {"method": "r²SCAN+U+rVV10", "program": "dft", "energy_above_hull_meV_per_atom": 0, "band_gap_eV": 1.63, "band_gap_with_spin_orbit_eV": 1.29, "magnetic_order": "antiferromagnetic"}, "notes_on_the_results": {"notes": ["With 2% less and more volume (steps of 0.02 in ln V), and the shape and atoms relaxed, in the same magnetic order, the pressure changes by +0.45 and −0.37 GPa, which is a bulk modulus of 20.5 GPa. Each 1% of volume changes a by 0.16% and c by 0.69%.", "The r²SCAN+U+rVV10 gap changes by −22 meV when squeezed and by +21 meV when stretched, so dE/d ln V is 1.08 eV and dE/dP is −52.7 meV per GPa.", "The least direct gap changes by −5 meV when squeezed and by +5 meV when stretched, so its dE/d ln V is 0.25 eV and its dE/dP is −12.2 meV per GPa.", "The integral of the spin density's size, which is 0.69 μB per atom, changes by −0.20% when squeezed and by +0.18% when stretched, so d ln m/d ln V is 0.10.", "A slope of under 1 eV in the volume is within the method's error, so even its sign is unsure."]}, "run_times": {"this_property": ["r²SCAN+U+rVV10 relaxation in a fixed cell, 5 runs (6 atoms, 256 k-points, spin-polarised): from 8 s (1 step) to 11 s (2 steps) on 16 vCPUs (AMD EPYC), summing to 50 s.", "r²SCAN+U+rVV10 single point with band energies, 3 runs (6 atoms, 256 k-points, bands at 38 k-points, spin-polarised): 7 to 9 s each on 16 vCPUs (AMD EPYC), summing to 24 s.", "Together these used 20 vCPU-minutes."]}}